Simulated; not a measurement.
{"formula": "Hf4SnC2Te", "space_group": "P-6m2", "property": "orbital make-up of the electronic states", "method": {"name": "r²SCAN, with Löwdin's projections of the states", "program": "our DFT code", "known_error": "In our tests on 61 crystals, our DFT code and VASP agreed within 0.05 eV on a centre and 1 point on a share nine times in ten, but another choice of orbitals often changes a share by 10 to 60% of itself, and typically moves a centre by 0.1 eV, or by 0.3 for an early metal's d and 0.7 for a metal's p."}, "notes": ["Our DFT code projects the states on free atoms' orbitals, made orthogonal by Löwdin's method, and our own script averages over energy, so counts and shares are approximate.", "A shell's centre is the mean energy of the middle 80% of its filled states, over all its element's atoms, and its marks are the means around their 10% and 90% points. Its count includes its share of the bonds, so a formally empty shell has one too.", "Energies are from the Fermi level, and states are counted down to −17 eV. A shell may have gaps between its marks, so its centre is a mean and needn't be a level. Weight in a distant band can pull a mark far out, and the centre too.", "Densities of states are of both spins, and are converged to about 5%, except beside narrow peaks and in dips. Those at the Fermi level are averaged over about 0.1 eV, so beside a steep edge they take in its tail.", "The rest of the states lies in shells that aren't named, such as most elements' outer s, or in no orbital, as between the atoms. Most metals' empty p shells aren't projected on, so their neighbours' counts and shares take in part of that weight.", "These states are calculated without spin–orbit coupling, which would split Hf 5d, Sn 5p and Te 5p."], "structure": {"cell": {"a": 3.431, "c": 13.722}, "sites": [["Hf", "2g", 0, 0, 0.3437], ["Hf", "2h", "1/3", "2/3", 0.171], ["Sn", "1a", 0, 0, 0], ["C", "2i", "2/3", "1/3", 0.2569], ["Te", "1d", "1/3", "2/3", 0.5]], "relaxed_in": "r²SCAN", "starting_structure": "a calculated one from the Open Quantum Materials Database"}, "values": {"filled_shells": {"Hf 5d": {"electrons_per_atom": 3.0, "centre_eV": null, "lower_mark_eV": null, "upper_mark_eV": -0.7}, "Sn 5s": {"electrons_per_atom": 1.4, "centre_eV": -7.74, "lower_mark_eV": -9.9, "upper_mark_eV": -3.9}, "Sn 5p": {"electrons_per_atom": 2.8, "centre_eV": -3.11, "lower_mark_eV": -7.0, "upper_mark_eV": -1.3}, "C 2p": {"electrons_per_atom": 3.3, "centre_eV": -3.92, "lower_mark_eV": -5.6, "upper_mark_eV": -2.9}, "Te 5s": {"electrons_per_atom": 1.6, "centre_eV": -12.87, "lower_mark_eV": -14.3, "upper_mark_eV": -9.1}, "Te 5p": {"electrons_per_atom": 4.3, "centre_eV": -4.54, "lower_mark_eV": -6.9, "upper_mark_eV": -1.6}}, "states_at_the_fermi_level_per_eV_per_atom": 0.28, "mean_states_per_eV_per_atom_in_ranges_from_the_fermi_level": {"−1.5 to 0 eV": 0.31, "−0.3 to 0 eV": 0.3, "0 to 0.3 eV": 0.28, "0 to 1.5 eV": 0.41}, "shares_at_the_fermi_level_percent": {"Hf 5d": 71, "Sn 5p": 14, "C 2p": 5, "Te 5p": 2, "Sn 5s": 2, "Te 5s": 1, "the rest": 5}, "states_at_the_fermi_level_per_eV_per_atom_of_its_element": {"Hf 5d": 0.4, "Sn 5s": 0.036, "Sn 5p": 0.32, "C 2p": 0.057, "Te 5s": 0.016, "Te 5p": 0.054}}, "ground_state": {"method": "r²SCAN", "program": "our DFT code", "energy_above_hull_meV_per_atom": 51, "magnetic_order": "none"}, "notes_on_the_results": {"notes": ["Part of Hf 5d lies far down, among the s bands, which pull its lower mark down to −9.1 eV, and can pull its centre too, which comes out at −3.43 eV, so neither is given as a value.", "Within 1.5 eV of the Fermi level the density of states, per eV and atom and averaged over about 0.1 eV, is highest (0.52) at +1.25 eV. Within 1.5 eV of the Fermi level it is lowest (0.22) at −0.50 eV."]}, "run_times": {"this_property": ["Our DFT code, r²SCAN single point with density of states (8 atoms, 432 k-points, 2,420-point k-mesh for the density of states): 65 s on 4 vCPUs (AMD EPYC)."]}}